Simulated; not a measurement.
{"formula": "Mn3Pd4Ge", "space_group": "I4/mmm", "property": "Bader charges", "method": {"name": "r²SCAN, with Bader's analysis of the density", "program": "our DFT code", "known_error": "In our tests on over 100 crystals, our DFT code's and VASP's mean charges of an element differed by 0.01 e in the median, and by about 0.3 e at most, in perchlorates, where our DFT code's match a calculation with all the electrons."}, "notes": ["Sites are numbered by element in the order of the structure's list, and are given only where an element's atoms differ by 0.05 e or more.", "A Bader charge is not an oxidation state: in a salt it's usually smaller, and in an alloy it also counts how the atoms share the space.", "Our own script averages the atoms' charges, and gives any maximum of the density on a bond between two like atoms of a non-metal or metalloid to those atoms.", "Electrons between the atoms, as in an electride, count as an atom's unless the density has a maximum there.", "The remaining notes are on the crystal's structure and ground state.", "r²SCAN can give a metal moments that are too large, or that the real one lacks, and can choose the wrong order.", "r²SCAN's large moments on Mn made several metals' volumes over 5% too large in our tests."], "caution": "The crystal's structure or ground state is in some doubt; see the notes after the results.", "structure": {"cell": {"a": 4.041, "c": 14.493}, "sites": [["Mn", "2a", 0, 0, 0], ["Mn", "4e", 0, 0, 0.25], ["Pd", "8g", 0, 0.5, 0.123], ["Ge", "2b", 0, 0, 0.5]], "relaxed_in": "r²SCAN", "starting_structure": "a calculated one from the Alexandria database"}, "values": {"mean_charges_e": {"Mn": 0.83, "Pd": -0.65, "Ge": 0.1}, "charges_of_unlike_sites_e": {"Mn1": 0.92, "Mn2": 0.78}, "mean_basin_volumes_Å3": {"Mn": 11.3, "Pd": 17.4, "Ge": 14.8}}, "ground_state": {"method": "r²SCAN", "program": "our DFT code", "energy_above_hull_meV_per_atom": 37, "magnetic_order": "ferrimagnetic", "kind_of_order_is_decided_in_this_method": false}, "notes_on_the_results": {"notes": ["The remaining notes are on the crystal's structure and ground state.", "The magnetic order is undecided, since most of the net moment is that of Mn spins, alone or in chains or layers, on which the other spins' couplings largely cancel, and no order was obtained that differs only in that these alternate.", "In its magnetic order, a distortion shifts atoms by up to 0.03 Å, which is averaged out in the structure that is given."]}, "run_times": {"this_property": ["Our DFT code, r²SCAN single point with Bader charges (8 atoms, 784 k-points, spin-polarised): 3.2 min on 4 vCPUs (Intel Xeon)."]}}